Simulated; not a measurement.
{"formula": "MnS2", "space_group": "P2_1/m", "property": "band gap", "method": {"name": "HSE06, without phonons or spin–orbit coupling", "program": "dft", "known_error": "In our tests on 44 magnetic insulators of 3d metals, HSE06 missed the measured gap, mostly an edge of absorption, by 0.7 eV on average, and was usually too wide."}, "notes": ["Whether the gap is direct is judged in the zone of the magnetic cell, which is twice as large as the crystal's primitive cell and folds its bands.", "HSE06 can hold up moments and open a false gap in a compound that is really a metal, as many with one d electron or a mixed valence are.", "The remaining notes are on the crystal's structure and ground state.", "A non-collinear magnetic order, of which none was calculated, may be lower.", "r²SCAN+rVV10 can choose the wrong magnetic order, or give one to a crystal that really has none."], "structure": {"cell": {"a": 5.745, "b": 3.342, "c": 6.084, "beta": 108.36}, "sites": [["Mn", "2e", 0.2455, 0.25, 0.4991], ["S", "2e", 0.5095, 0.25, 0.2749], ["S", "2e", 0.9934, 0.25, 0.7332]], "relaxed_in": "r²SCAN+rVV10", "starting_structure": "a calculated one from the Alexandria database"}, "values": {"band_gap_eV": 0.69, "gap_type": "indirect", "least_direct_gap_eV": 1.13}, "measured": ["Measured on MnS2 (Pa-3): band gap 2.0 eV (approximate value quoted from Zhou et al.)."], "ground_state": {"method": "r²SCAN+rVV10", "program": "dft", "energy_above_hull_meV_per_atom": 0, "band_gap_eV": 0.41, "magnetic_order": "antiferromagnetic"}, "notes_on_the_results": {"notes": ["The remaining notes are on the crystal's structure and ground state.", "The crystal's structure is within 0.1 Å of space group R-3m.", "The crystal's relaxation began in space group P-1 with 12 atoms in the primitive cell, and ended within 0.03 Å of the higher symmetry of space group P2_1/m."]}, "run_times": {"this_property": ["HSE06 single point with band energies, 2 runs (12 atoms, 36 k-points, bands at 5 k-points, spin-polarised): 41 to 51 s each on 16 vCPUs (Intel Xeon).", "PBEsol+U single point, 6 runs (12 atoms, 20 k-points, spin-polarised): 7 to 13 s each on 4 vCPUs (Intel Xeon), summing to 54 s.", "PBEsol+U search for the lowest filling of the orbitals (12 atoms, 20 k-points, spin-polarised, light settings): 4 s on 4 vCPUs (Intel Xeon).", "Together these used 28 vCPU-minutes."]}}